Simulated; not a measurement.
{"series": "A metal's adatom takes a ligand from the terrace and desorbs (the metal and its face: Re on Re(0001); the element that it takes: F; the atoms of that element that it already has: 3; its other ligands, which are O atoms: 0)", "what_changes": "the atoms of that element on the cell's terrace", "about": "These values are gathered from the members' own records, and the series may have further members that aren't given here. A pair of members is compared in the methods that have both. The methods disagree on it if two put it in opposite orders, each by more than any stated margin, and it's otherwise too close to tell if one is within that margin. Signs are counted likewise. A percentage is null where the mean size is within the margin. Agreement between methods doesn't show that they're right.", "quantities": [{"quantity": "the barrier to the ligand's uptake, from the lowest earlier minimum, in eV", "methods_and_checks": ["Plane-wave PAW DFT on slabs in the DFT code, with no zero-point terms. A learned potential proposed the structures, r²SCAN+rVV10 converged them, and any other method is a single point on those. This sort of step hasn't been checked against measurements. In a related check of 14 measured bonds of H, O, Cl and I atoms to metals, r²SCAN+rVV10 overbound by a mean 12% (28% in the four with a halogen), where RPBE erred by 5%. RPBE has no dispersion term, so can put a state that dispersion binds, as it does a large adsorbed molecule, far too high. The methods' agreement is therefore also counted without it. Each member's path starts from just one arrangement. So a difference of several tenths of an eV, or as much as a barrier itself, may only reflect the side from which the ligand comes, or a missed path."], "members": [{"member": "1", "note": "Its own record lists a doubt. It counts from a form of the surface 0.14 eV below the prepared one. The barrier counts from before a move of 2.8 Å to the path's start, whose own saddle wasn't located. ", "r²SCAN+rVV10": 1.04, "rev-vdW-DF2": 0.89, "RPBE": 0.85}, {"member": "4", "note": "Its own record lists a doubt. It counts from a form of the surface 0.25 eV below the prepared one. The barrier counts from before a move of 2.1 Å to the path's start, whose own saddle wasn't located. ", "r²SCAN+rVV10": 1.03, "rev-vdW-DF2": 0.88, "RPBE": 0.78}, {"member": "9", "note": "Its own record lists a doubt. It counts from a form of the surface 0.17 eV below the prepared one. The barrier counts from before a move of 1.0 Å to the path's start, whose own saddle wasn't located. Its path ends 0.30 eV above the lowest adsorbed product found. ", "rev-vdW-DF2": 0.38, "RPBE": 0.21}]}, {"quantity": "the reaction energy of the ligand's uptake, to the lowest adsorbed product found, in eV", "methods_and_checks": ["Plane-wave PAW DFT on slabs in the DFT code, with no zero-point terms. A learned potential proposed the structures, r²SCAN+rVV10 converged them, and any other method is a single point on those. This sort of step hasn't been checked against measurements. In a related check of 14 measured bonds of H, O, Cl and I atoms to metals, r²SCAN+rVV10 overbound by a mean 12% (28% in the four with a halogen), where RPBE erred by 5%. RPBE has no dispersion term, so can put a state that dispersion binds, as it does a large adsorbed molecule, far too high. The methods' agreement is therefore also counted without it."], "members": [{"member": "1", "note": "Its own record lists a doubt. It counts from a form of the surface 0.14 eV below the prepared one.", "r²SCAN+rVV10": 0.58, "rev-vdW-DF2": 0.51, "RPBE": 0.3}, {"member": "4", "note": "Its own record lists a doubt. It counts from a form of the surface 0.25 eV below the prepared one.", "r²SCAN+rVV10": 0.48, "rev-vdW-DF2": 0.39, "RPBE": 0.12}, {"member": "9", "note": "Its own record lists a doubt. It counts from a form of the surface 0.17 eV below the prepared one. r²SCAN+rVV10 chose that product, and in rev-vdW-DF2 and RPBE the path's end is lower.", "r²SCAN+rVV10": -0.26}]}, {"quantity": "the desorption energy of the lowest adsorbed product found, in eV", "methods_and_checks": ["Plane-wave PAW DFT on slabs in the DFT code, with no zero-point terms. A learned potential proposed the structures, r²SCAN+rVV10 converged them, and any other method is a single point on those. This sort of step hasn't been checked against measurements. In a related check of 14 measured bonds of H, O, Cl and I atoms to metals, r²SCAN+rVV10 overbound by a mean 12% (28% in the four with a halogen), where RPBE erred by 5%. RPBE has no dispersion term, so can put a state that dispersion binds, as it does a large adsorbed molecule, far too high. The methods' agreement is therefore also counted without it."], "members": [{"member": "1", "note": "Its own record lists a doubt.", "r²SCAN+rVV10": 4.14, "rev-vdW-DF2": 3.86, "RPBE": 2.55}, {"member": "4", "note": "Its own record lists a doubt.", "r²SCAN+rVV10": 4.13, "rev-vdW-DF2": 3.84, "RPBE": 2.56}, {"member": "9", "note": "Its own record lists a doubt. r²SCAN+rVV10 chose that product, and in rev-vdW-DF2 and RPBE the path's end is lower.", "r²SCAN+rVV10": 3.66}]}, {"quantity": "the reaction energy, to the product in the gas, in eV", "methods_and_checks": ["Plane-wave PAW DFT on slabs in the DFT code, with no zero-point terms. A learned potential proposed the structures, r²SCAN+rVV10 converged them, and any other method is a single point on those. This sort of step hasn't been checked against measurements. In a related check of 14 measured bonds of H, O, Cl and I atoms to metals, r²SCAN+rVV10 overbound by a mean 12% (28% in the four with a halogen), where RPBE erred by 5%. RPBE has no dispersion term, so can put a state that dispersion binds, as it does a large adsorbed molecule, far too high. The methods' agreement is therefore also counted without it."], "members": [{"member": "1", "note": "Its own record lists a doubt. It counts from a form of the surface 0.14 eV below the prepared one.", "r²SCAN+rVV10": 4.72, "rev-vdW-DF2": 4.37, "RPBE": 2.86}, {"member": "4", "note": "Its own record lists a doubt. It counts from a form of the surface 0.25 eV below the prepared one.", "r²SCAN+rVV10": 4.61, "rev-vdW-DF2": 4.23, "RPBE": 2.69}, {"member": "9", "note": "Its own record lists a doubt. It counts from a form of the surface 0.17 eV below the prepared one.", "r²SCAN+rVV10": 3.39, "rev-vdW-DF2": 3.53, "RPBE": 2.17}], "agreement": {"margin": 0.03, "all methods but RPBE": {"on_each_member's_sign": {"agree": 3, "disagree": 0}, "on_each_pair's_order": {"agree": 3, "disagree": 0}}, "all methods": {"on_each_member's_sign": {"agree": 3, "disagree": 0}, "on_each_pair's_order": {"agree": 3, "disagree": 0}}, "rev-vdW-DF2 against r²SCAN+rVV10": {"on_each_member's_sign": {"agree": 3, "disagree": 0}, "on_each_pair's_order": {"agree": 3, "disagree": 0}, "mean_difference": -0.197, "mean_absolute_difference_as_percent_of_the_mean_size": 6.8, "mean_absolute_difference_in_changes_between_members_as_percent_of_their_mean_size": 39.1}, "RPBE against r²SCAN+rVV10": {"on_each_member's_sign": {"agree": 3, "disagree": 0}, "on_each_pair's_order": {"agree": 3, "disagree": 0}, "mean_difference": -1.67, "mean_absolute_difference_as_percent_of_the_mean_size": 39.3, "mean_absolute_difference_in_changes_between_members_as_percent_of_their_mean_size": 52.6}}}]}